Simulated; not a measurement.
{"formula": "YMgAgIn", "space_group": "F-43m", "property": "Bader charges", "method": {"name": "r²SCAN, with Bader's analysis of the density", "program": "our DFT code", "known_error": "In our tests on over 100 crystals, our DFT code's and VASP's mean charges of an element differed by 0.01 e in the median, and by about 0.3 e at most, in perchlorates, where our DFT code's match a calculation with all the electrons."}, "notes": ["A Bader charge is not an oxidation state: in a salt it's usually smaller, and in an alloy it also counts how the atoms share the space.", "Our own script averages the atoms' charges, and gives any maximum of the density on a bond between two like atoms of a non-metal or metalloid to those atoms.", "Electrons between the atoms, as in an electride, count as an atom's unless the density has a maximum there."], "structure": {"cell": {"a": 7.11}, "sites": [["Y", "4a", 0, 0, 0], ["Mg", "4b", 0.5, 0.5, 0.5], ["Ag", "4c", 0.25, 0.25, 0.25], ["In", "4d", 0.75, 0.75, 0.75]], "relaxed_in": "r²SCAN", "starting_structure": "a calculated one from the Alexandria database"}, "values": {"mean_charges_e": {"Y": 1.52, "Mg": 1.51, "Ag": -1.4, "In": -1.63}, "mean_basin_volumes_Å3": {"Y": 16.9, "Mg": 7.2, "Ag": 30.2, "In": 35.5}}, "ground_state": {"method": "r²SCAN", "program": "our DFT code", "energy_above_hull_meV_per_atom": 33, "magnetic_order": "none"}, "run_times": {"this_property": ["Our DFT code, r²SCAN single point with Bader charges (4 atoms, 13×13×13 k-mesh): 13 s on 4 vCPUs (AMD EPYC)."]}}